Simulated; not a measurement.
{"formula": "In5I6", "space_group": "C2/m", "property": "orbital make-up of the electronic states", "method": {"name": "r²SCAN+rVV10, with Löwdin's projections of the states", "program": "our DFT code", "known_error": "In our tests on 61 crystals, our DFT code and VASP agreed within 0.05 eV on a centre and 1 point on a share nine times in ten, but another choice of orbitals often changes a share by 10 to 60% of itself, and typically moves a centre by 0.1 eV, or by 0.3 for an early metal's d and 0.7 for a metal's p."}, "notes": ["Our DFT code projects the states on free atoms' orbitals, made orthogonal by Löwdin's method, and our own script averages over energy, so counts and shares are approximate.", "A shell's centre is the mean energy of the middle 80% of its filled states, over all its element's atoms, and its marks are the means around their 10% and 90% points. Its count includes its share of the bonds, so a formally empty shell has one too.", "Energies are from the Fermi level, and states are counted down to −17 eV. A shell may have gaps between its marks, so its centre is a mean and needn't be a level. Weight in a distant band can pull a mark far out, and the centre too.", "Densities of states are of both spins, and are converged to about 5%, except beside narrow peaks and in dips. Those at the Fermi level are averaged over about 0.1 eV, so beside a steep edge they take in its tail.", "The rest of the states lies in shells that aren't named, such as most elements' outer s, or in no orbital, as between the atoms.", "These states are calculated without spin–orbit coupling, which would split I 5p and In 5p."], "structure": {"cell": {"a": 8.104, "b": 14.097, "c": 8.107, "beta": 108.52}, "sites": [["In", "2a", 0, 0, 0], ["In", "4g", 0, 0.3403, 0], ["In", "4h", 0, 0.1657, 0.5], ["I", "4i", 0.2537, 0, 0.7326], ["I", "8j", 0.2518, 0.1678, 0.2531]], "relaxed_in": "r²SCAN+rVV10", "starting_structure": "a calculated one from the Alexandria database"}, "values": {"filled_shells": {"In 5s": {"electrons_per_atom": 1.8, "centre_eV": -3.41, "lower_mark_eV": -5.6, "upper_mark_eV": -0.4}, "In 5p": {"electrons_per_atom": 1.1, "centre_eV": null, "lower_mark_eV": null, "upper_mark_eV": -1.5}, "I 5p": {"electrons_per_atom": 5.2, "centre_eV": -2.85, "lower_mark_eV": -4.8, "upper_mark_eV": -1.2}}, "states_at_the_fermi_level_per_eV_per_atom": 0.34, "mean_states_per_eV_per_atom_in_ranges_from_the_fermi_level": {"−1.5 to 0 eV": 0.47, "−0.3 to 0 eV": 0.4, "0 to 0.3 eV": 0.26, "0 to 1.5 eV": 0.061}, "shares_at_the_fermi_level_percent": {"I 5p": 45, "In 5s": 45, "In 5p": 7, "the rest": 2}, "states_at_the_fermi_level_per_eV_per_atom_of_its_element": {"In 5s": 0.33, "In 5p": 0.056, "I 5p": 0.28}}, "ground_state": {"method": "r²SCAN+rVV10", "program": "our DFT code", "energy_above_hull_meV_per_atom": 79, "magnetic_order": "none"}, "notes_on_the_results": {"notes": ["Part of In 5p lies far down, among the s bands, which pull its lower mark down to −13.0 eV, and can pull its centre too, which comes out at −4.55 eV, so neither is given as a value.", "Within 1.5 eV of the Fermi level the density of states, per eV and atom and averaged over about 0.1 eV, is highest (0.76) at −0.70 eV. It stays above half of that from −1.18 to −0.18 eV. Within 1.5 eV of the Fermi level it is lowest (0.000) at +1.10 eV."]}, "run_times": {"this_property": ["Our DFT code, r²SCAN+rVV10 single point with density of states (11 atoms, 180 k-points, 900-point k-mesh for the density of states): 2.3 min on 16 vCPUs (Intel Xeon)."]}}